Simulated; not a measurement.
{"formula": "TlPu2F7", "space_group": "Cmmm", "property": "refractive index and optical absorption", "method": {"name": "r²SCAN by independent particles, moved to HSE06's gap, without excitons, local fields, phonons or spin–orbit coupling", "program": "dft", "known_error": "In our test on PbTe, whose gap spin–orbit coupling nearly closes, this method falsely made it a solar cell of 28% efficiency."}, "notes": ["Spin–orbit coupling, which is left out, splits a partly filled f shell, and may change the gap and this spectrum markedly.", "The onsets share the error of HSE06's gap. We have no test on such magnets, and in our tests on four magnetic dioxides of actinides HSE06 missed the measured gap by 0.3 eV on average.", "Coordinates of k are in the reciprocal axes of the conventional cell.", "The remaining notes are on the crystal's structure and ground state.", "A partly filled 5f shell has several states in r²SCAN, and a calculation can end in one that is up to 0.1 eV per atom above the lowest, with another gap and another ranking of the magnetic orders.", "r²SCAN puts the filled 5f levels of plutonium too high and the empty ones too low, so the real gap may be much wider than r²SCAN's, as it was by 1.5 to 2 eV in our tests of three dioxides.", "The ground state's two gaps alone don't show whether spin–orbit coupling has inverted the bands.", "With spin–orbit coupling a gap in r²SCAN is usually too narrow, unless the bands are inverted, so it needn't be nearer the real one than the gap without.", "r²SCAN can choose the wrong magnetic order, or give one to a crystal that really has none."], "caution": "Some of these results are doubtful; see the notes after them.", "structure": {"cell": {"a": 7.352, "b": 11.891, "c": 4.532}, "sites": [["Tl", "2a", 0, 0, 0], ["Pu", "4j", 0, 0.3075, 0.5], ["F", "2c", 0.5, 0, 0.5], ["F", "4i", 0, 0.289, 0], ["F", "8q", 0.1873, 0.1441, 0.5]], "relaxed_in": "r²SCAN", "starting_structure": "a calculated one from the Alexandria database"}, "values": {"refractive_index_at_long_wavelengths": 1.59, "electronic_permittivity": 2.52, "refractive_index_at_589_nm": 1.61, "refractive_index_at_589_nm_by_polarisation": {"along a": 1.6, "along b": 1.6, "along c": 1.62}, "birefringence_at_long_wavelengths": 0.018, "birefringence_at_589_nm": 0.023, "abbe_number": 40, "onset_of_direct_absorption_at_1_per_μm_eV": 3.74, "onset_above_band_gap_eV": 0.49, "onset_of_direct_absorption_at_10_per_μm_eV": 6.28, "direct_absorption_at_589_nm_per_μm": 0, "efficiency_of_an_ideal_solar_cell_0.5_μm_thick_by_direct_absorption_percent": 0.9}, "ground_state": {"method": "r²SCAN", "program": "dft", "energy_above_hull_meV_per_atom": 108, "magnetic_order": "antiferromagnetic"}, "notes_on_the_results": {"notes": ["Spin–orbit coupling takes much of r²SCAN's gap, so this spectrum, which lacks it, may be far from the real one.", "Every transition is moved up by 1.97 eV, which makes the least direct gap 3.26 eV, as in HSE06. That is also its band gap, to within 0.02 eV.", "The transition across r²SCAN's least direct gap, at the zone-boundary point k = (0, 0, 0.5), is forbidden or nearly so: its Kane energy 2|p|²/m is under 0.01 eV. No transition at that point up to 3.0 eV higher has a mean Kane energy of 1 eV.", "Direct absorption that is under 1 per μm, but can still matter in a thick piece, begins at the least direct gap of 3.26 eV.", "Some polarisation reaches 1 per μm at 3.73 eV, and at 4.08 eV all of them do, a spread of 0.34 eV. By axis, it is first reached at 3.76 eV along a, 4.08 eV along b and 3.73 eV along c. In between, the strongest absorption falls back to 1.4 per μm, at 4.08 eV.", "Up to 10 eV, the mean ε₂, smoothed by 0.1 eV, has peaks of 0.28 at 4.0 eV, 1.4 at 6.5 eV and 3.0 at 9.0 eV.", "The shift exceeds the gap that it corrects, so the strength of the absorption near the edge is uncertain. Where that absorption is strong, the index is uncertain too, even at long wavelengths. In a magnet one shift for all transitions is crude, and those within an ion's own shell, which colour many such crystals, are missing. With Tl and Pu, spin–orbit coupling could lower the edge by anything from almost nothing to about 1.2 eV, and no value from this spectrum is corrected for that. If p, d or f levels of Tl and Pu form a band edge, spin–orbit coupling mixes them, which can brighten a weak or forbidden transition, though not one that parity forbids, and can shrink the spread between polarisations. r²SCAN misplaces the f levels of Pu, so the transitions from or to them are unreliable.", "The remaining notes are on the crystal's structure and ground state.", "The ground state's moments on plutonium are the spins alone, without the orbital moments that spin–orbit coupling brings. The real moments on plutonium, and their order, may be quite different, or they may vanish."]}, "run_times": {"this_property": ["HSE06 single point with band energies, 2 runs (10 atoms, 45 k-points, bands at 9 k-points, spin-polarised): 6.6 to 7.1 min each on 16 vCPUs (Intel Xeon).", "PBEsol+U single point, 2 runs (10 atoms, 16 k-points, spin-polarised): 14 to 24 s each on 4 vCPUs (Intel Xeon).", "PBEsol+U search for the lowest filling of the orbitals (10 atoms, 16 k-points, spin-polarised, light settings): 40 s on 4 vCPUs (Intel Xeon).", "r²SCAN single point with independent-particle optics, 2 runs (10 atoms, 192 k-points, spin-polarised): 4.1 min (1 k-point for the optics, 39 empty bands) and 42 min (63 empty bands, k·p interpolation between the k-points) on 4 vCPUs (Intel Xeon).", "Together these used 6.8 vCPU-hours."]}}